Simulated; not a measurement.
{"formula": "K3Tl3CrBr8", "space_group": "C2/m", "property": "orbital make-up of the electronic states", "method": {"name": "r²SCAN+U+rVV10 (U = 1 eV on Cr), with Löwdin's projections of the states", "program": "our DFT code", "known_error": "In our tests on eleven compounds of Cr to Ni, VASP's U, which acts on other orbitals than our DFT code's, gave the d states 1 to 9 points more of the valence edge, in one made the lowest empty state another band's, and moved the d states' centre up by up to 0.4 eV and the anion's p down by up to 0.6 in the five where those were compared, while another choice of orbitals often changes a share by 10 to 60% of itself."}, "notes": ["Our DFT code projects the states on free atoms' orbitals, made orthogonal by Löwdin's method, and our own script averages over energy, so counts and shares are approximate.", "A shell's centre is the mean energy of the middle 80% of its filled states, over all its element's atoms, and its marks are the means around their 10% and 90% points. Its count includes its share of the bonds, so a formally empty shell has one too.", "Energies are from the valence-band top, and states are counted down to −17 eV. A shell may have gaps between its marks, so its centre is a mean and needn't be a level. Weight in a distant band can pull a mark far out, and the centre too.", "The U lowers the filled states of the shell that it acts on and raises the empty ones, so these figures depend on its size.", "The shares of the highest filled and the lowest empty state are means over any states that are degenerate with them. Those within 0.3 eV can differ, since a flatter band nearby can outweigh that state.", "The rest of the states lies in shells that aren't named, such as most elements' outer s, or in no orbital, as between the atoms. Most metals' empty p shells aren't projected on, so their neighbours' counts and shares take in part of that weight.", "These states are calculated without spin–orbit coupling, which would split Br 4p and Tl 6p.", "The remaining notes are on the crystal's structure and ground state.", "In our tests on five chlorides and bromides, the gap in r²SCAN with a U was up to 1.5 eV too narrow.", "r²SCAN+U+rVV10 can choose the wrong magnetic order, or give one to a crystal that really has none.", "With a U, an order of the d orbitals can distort a crystal far more than it really does."], "caution": "The crystal's structure or ground state is in some doubt; see the notes after the results.", "structure": {"cell": {"a": 15.812, "b": 9.115, "c": 9.228, "beta": 124.68}, "sites": [["K", "2a", 0, 0, 0], ["K", "4e", 0.25, 0.25, 0], ["Tl", "2d", 0, 0.5, 0.5], ["Tl", "4f", 0.25, 0.25, 0.5], ["Cr", "2b", 0, 0.5, 0], ["Br", "4i", 0.2475, 0, 0.2418], ["Br", "4i", 0.2664, 0, 0.7695], ["Br", "8j", 0.0018, 0.2981, 0.8029]], "relaxed_in": "r²SCAN+U+rVV10 (U = 1 eV on Cr)", "starting_structure": "a calculated one from the Alexandria database"}, "values": {"filled_shells": {"K 3p": {"electrons_per_atom": 6.0, "centre_eV": -13.36, "lower_mark_eV": -13.6, "upper_mark_eV": -13.2}, "Tl 6s": {"electrons_per_atom": 1.9, "centre_eV": -4.44, "lower_mark_eV": -5.6, "upper_mark_eV": -1.3}, "Tl 6p": {"electrons_per_atom": 0.8, "centre_eV": null, "lower_mark_eV": null, "upper_mark_eV": -2.2}, "Cr 3d": {"electrons_per_atom": 4.6, "centre_eV": -1.8, "lower_mark_eV": -3.6, "upper_mark_eV": -0.3}, "Br 4p": {"electrons_per_atom": 5.6, "centre_eV": -2.63, "lower_mark_eV": -4.0, "upper_mark_eV": -1.6}}, "shares_within_0.3_eV_of_the_valence_band_top_percent": {"Cr 3d": 61, "Br 4p": 34, "Tl 6p": 1, "the rest": 3}, "shares_within_0.3_eV_of_the_conduction_band_bottom_percent": {"Cr 3d": 67, "Br 4p": 23, "Tl 6p": 4, "the rest": 5}, "shares_of_the_highest_filled_state_percent": {"Cr 3d": 60, "Br 4p": 37, "the rest": 3}, "shares_of_the_lowest_empty_state_percent": {"Cr 3d": 65, "Br 4p": 20, "Tl 6p": 8, "the rest": 7}, "other_spins_edge_below_the_valence_band_top_eV": 0.96, "other_spins_edge_above_the_conduction_band_bottom_eV": 1.43, "top_and_bottom_have_opposite_spins": false}, "ground_state": {"method": "r²SCAN+U+rVV10", "program": "our DFT code", "energy_above_hull_meV_per_atom": 48, "magnetic_order": "ferromagnetic", "kind_of_order_is_decided_in_this_method": false}, "notes_on_the_results": {"notes": ["Part of Tl 6p lies far down, among the s bands, which pull its lower mark down to −14.9 eV, and can pull its centre too, which comes out at −4.82 eV, so neither is given as a value.", "The highest energy at which K 3p holds most of the states is −13.14 eV, and the next band begins 2.05 eV above that.", "The remaining notes are on the crystal's structure and ground state.", "The crystal's relaxation began in space group R-3m with 15 atoms in the primitive cell, and didn't keep that symmetry.", "The magnetic order is undecided, since the lowest states are too close to rank with confidence. The spins lie 9.1 Å or more apart and hardly couple, so they would be paramagnetic at all but the lowest temperatures.", "The gap depends on the order: in r²SCAN+U+rVV10 and on the same k-points, another state, with opposed spins and no net moment, has a gap that is 0.10 eV wider.", "The electrons with a U may settle in several states, and this is the lowest that a search found in this cell."]}, "run_times": {"this_property": ["Our DFT code, r²SCAN+U+rVV10 single point with density of states (15 atoms, 4×4×4 k-mesh, 648-point k-mesh for the density of states, spin-polarised): 3.8 min on 16 vCPUs (Intel Xeon)."]}}